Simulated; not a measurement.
{"formula": "Sr3Al2As4", "space_group": "C2/c", "property": "Seebeck coefficient against doping and temperature", "of": {"carriers": "holes"}, "method": {"name": "Boltzmann equation at a constant relaxation time, on r²SCAN's bands with spin–orbit coupling and without rVV10", "program": "The DFT code and BoltzTraP2 26.3.1", "known_error": "In our only tests with gaps over 1 eV in r²SCAN, on three oxides and TiCoSb, whose gaps reach 2.2 eV, it fell short of all 14 measured coefficients, typically by a third."}, "notes": ["BoltzTraP2 interpolated the bands from 197 k-points that symmetry leaves distinct, and misses further points near the edges by about 2 meV.", "Each mass is that of one parabolic band with as many holes and the same conductivity or Seebeck coefficient.", "The values without an axis are for grains of all orientations side by side. In so low a symmetry the axes are the conductivity's principal ones, which are found anew at each doping and temperature.", "While one sign of carrier conducts, the coefficient depends on how the relaxation time changes with energy, and not on its length. The second set of values has scattering in proportion to the density of states, which in doped crystals missed measurements by more, nearly always falling short, and sometimes had the wrong sign.", "The highest power factor is sought among the dopings of 10¹⁷ to 10²¹ per cm³ that give the coefficient the carriers' own sign, and leave the Fermi level within 0.5 eV of the gap.", "Doping only moves the Fermi level in the static crystal's bands, which is crude at 10²¹ per cm³. Phonon drag and polarons are left out, and whether the crystal can be so doped or so heated isn't calculated.", "The remaining notes are on the crystal's structure and ground state.", "The gap in r²SCAN+rVV10 is typically 20 to 30% too narrow, by our tests."], "values": {"net_doping_per_cm3": [1e+18, 1e+19, 1e+20, 1e+21], "seebeck_coefficient_microvolt_per_K": {"300 K": [396, 208, 72, 14], "600 K": [497, 302, 133, 35], "900 K": [560, 363, 181, 59]}, "seebeck_coefficient_with_scattering_by_density_of_states_microvolt_per_K": {"300 K": [332, 149, 28, -28], "600 K": [426, 233, 68, -34], "900 K": [484, 288, 107, -27]}, "seebeck_coefficient_by_axis_microvolt_per_K": {"best conducting": {"300 K": [395, 207, 70, 17], "600 K": [494, 299, 129, 30], "900 K": [555, 358, 176, 47]}, "second": {"300 K": [400, 212, 78, 1], "600 K": [505, 311, 141, 30], "900 K": [568, 372, 188, 64]}, "third": {"300 K": [395, 207, 74, 20], "600 K": [500, 306, 140, 59], "900 K": [572, 376, 197, 94]}}, "conductivity_over_relaxation_time_1e18_per_ohm_m_s": {"300 K": [0.072, 0.69, 5.5, 23], "600 K": [0.059, 0.57, 4.9, 22], "900 K": [0.047, 0.46, 4.1, 20]}, "conductivity_over_relaxation_time_by_axis_1e18_per_ohm_m_s": {"best conducting": {"300 K": [0.15, 1.4, 11, 44], "600 K": [0.12, 1.2, 9.9, 41], "900 K": [0.095, 0.94, 8.2, 37]}, "second": {"300 K": [0.037, 0.36, 3.1, 14], "600 K": [0.032, 0.32, 2.8, 13], "900 K": [0.027, 0.27, 2.4, 12]}, "third": {"300 K": [0.027, 0.26, 2.1, 11], "600 K": [0.023, 0.22, 1.9, 11], "900 K": [0.019, 0.19, 1.7, 10]}}, "undoped_seebeck_coefficient_microvolt_per_K": {"900 K": 206}, "undoped_seebeck_coefficient_with_scattering_by_density_of_states_microvolt_per_K": {"900 K": 646}, "undoped_seebeck_coefficient_by_axis_microvolt_per_K": {"best conducting": {"900 K": 503}, "second": {"900 K": -178}, "third": {"900 K": -127}}, "undoped_conductivity_over_relaxation_time_1e18_per_ohm_m_s": {"900 K": 0.00057}, "undoped_conductivity_over_relaxation_time_by_axis_1e18_per_ohm_m_s": {"best conducting": {"900 K": 0.00095}, "second": {"900 K": 0.00047}, "third": {"900 K": 0.0003}}, "undoped_carriers_of_each_sign_per_cm3": {"900 K": 7600000000000000.0}, "fermi_level_below_the_valence_band_top_eV": {"300 K": [-0.05, 0.02, 0.14, 0.42], "600 K": [-0.17, -0.05, 0.11, 0.41], "900 K": [-0.32, -0.14, 0.07, 0.38]}, "conductivity_mass_in_electron_masses": {"300 K": [0.39, 0.41, 0.51, 1.2], "600 K": [0.48, 0.49, 0.58, 1.3], "900 K": [0.6, 0.61, 0.69, 1.4]}, "seebeck_mass_in_electron_masses": {"300 K": [0.47, 0.48, 0.53, 0.46], "600 K": [0.51, 0.52, 0.55, 0.58], "900 K": [0.56, 0.56, 0.59, 0.67]}, "highest_power_factor_over_relaxation_time_1e10_W_per_m_K2_s": {"300 K": 3.4, "600 K": 8.7, "900 K": 14}, "doping_at_that_power_factor_per_cm3": {"300 K": 3e+19, "600 K": 8e+19, "900 K": 1e+20}, "seebeck_coefficient_at_that_power_factor_microvolt_per_K": {"300 K": 136, "600 K": 147, "900 K": 158}, "gap_of_these_bands_eV": 1.49}, "structure": {"cell": {"a": 13.5, "b": 10.442, "c": 6.806, "beta": 90.48}, "sites": [["Sr", "4e", 0, 0.0982, 0.25], ["Sr", "8f", 0.1221, 0.3704, 0.5381], ["Al", "8f", 0.205, 0.1234, 0.9189], ["As", "8f", 0.116, 0.3245, 0.0245], ["As", "8f", 0.159, 0.0822, 0.5741]], "relaxed_in": "r²SCAN+rVV10", "starting_structure": "a calculated one from the Materials Project"}, "ground_state": {"method": "r²SCAN+rVV10", "program": "dft", "energy_above_hull_meV_per_atom": 0, "magnetic_order": "none"}, "notes_on_the_results": {"notes": ["The bands have a gap of 1.49 eV, against a gap of 1.52 eV without spin–orbit coupling.", "Within 0.3 eV of their top, the valence bands have maxima at Γ (one valley).", "The undoped values hang on the gap, and the coefficient above all on the assumption that electrons and holes have the same relaxation time. At 900 K they hold only for a perfect crystal, since a real one's defects can outnumber so few carriers. At 300 and 600 K the gap is too wide for the sums to give them."]}, "run_times": {"this_property": ["r²SCAN single point (18 atoms, 24 k-points): 7 s on 4 vCPUs (AMD EPYC).", "r²SCAN single point (18 atoms, 90 k-points): 14 s on 16 vCPUs (AMD EPYC).", "r²SCAN single point with band energies (18 atoms, 24 k-points, bands at 64 k-points): 16 s on 16 vCPUs (AMD EPYC).", "r²SCAN single point with band energies (18 atoms, 24 k-points, bands at 5 k-points): 12 s on 4 vCPUs (AMD EPYC).", "r²SCAN+SOC single point with band energies, 3 runs (18 atoms, 24 k-points): from 52 s (bands at 30 k-points) to 2.5 min (bands at 79 k-points) on 16 vCPUs (Intel Xeon), summing to 5.7 min.", "BoltzTraP2, band interpolation and Boltzmann transport (18 atoms, 14 bands, 197 irreducible k-points): 3 s on 4 vCPUs (AMD EPYC).", "BoltzTraP2, band interpolation and search for valleys (18 atoms, 14 bands, 197 irreducible k-points): 2 s on 4 vCPUs (AMD EPYC).", "Together these used 1.7 vCPU-hours."]}}